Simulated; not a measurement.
{"formula": "C5H11Cl2O3V", "space_group": "P-1", "property": "relaxed structure and formation energy", "method": {"name": "r²SCAN+rVV10", "program": "dft", "known_error": "On molecular and organic crystals with hydrogen in our tests, none with a Hubbard U, it put 14 formation energies 0.1 eV per atom below their measured enthalpies, and made volumes 5% too small, on average. Its competing phases and elements may have used any of our builds. Put on one zero, their energies agreed within 0.13 meV per atom in nine of ten, but about one magnetic run in fifty ended in another state."}, "notes": ["The hull is built from a list of measured and predicted phases of these elements, in the same method. Most of those were relaxed by a learned potential and then loosely by DFT, which in a few left the potential's cell as it was.", "In our tests the cohesive energies of 22 transition metals missed by 0.4 eV per atom on average, and a compound carries its elements' errors in proportion.", "The formation energy leaves out zero-point energy, which matters with so much hydrogen.", "The cohesive energy is relative to free atoms, and not to free molecules.", "An organic compound can lie far above the hull and still keep, since its bonds change only over high barriers.", "The groups are judged by their atoms' distances, and leave out bonds to metals.", "A label such as H1 counts that element's sites, in the structure's order.", "The formation energy is relative to bcc V, H₂ molecules, graphite, O₂ molecules and Cl₂ molecules.", "Our list of phases has no other structure of this formula, so none was compared.", "In a crystal of molecules, the gap in r²SCAN+rVV10 was typically 35 to 45% narrower than by G₀W₀ in our tests."], "caution": "Some of these results are doubtful; see the notes after them.", "structure": {"cell": {"a": 6.989, "b": 7.36, "c": 9.348, "alpha": 71.86, "beta": 81.4, "gamma": 76.87}, "sites": [["V", "2i", 0.1842, 0.0282, 0.3261], ["H", "2i", 0.0442, 0.6022, 0.1959], ["H", "2i", 0.1071, 0.571, 0.3814], ["H", "2i", 0.196, 0.9177, -0.001], ["H", "2i", 0.2455, 0.2656, 0.6002], ["H", "2i", 0.2648, 0.191, 0.7997], ["H", "2i", 0.303, 0.6849, 0.9771], ["H", "2i", 0.2996, 0.0135, 0.6996], ["H", "2i", 0.3899, 0.4522, 0.8074], ["H", "2i", 0.4573, 0.8414, 0.9867], ["H", "2i", 0.4297, 0.4064, 0.2085], ["H", "2i", 0.4703, 0.469, 0.3677], ["C", "2i", 0.1049, 0.6674, 0.2651], ["C", "2i", 0.2188, 0.1554, 0.7068], ["C", "2i", 0.3172, 0.7942, 0.0294], ["C", "2i", 0.3098, 0.7042, 0.1998], ["C", "2i", 0.4651, 0.5209, 0.2453], ["O", "2i", 0.0134, 0.1469, 0.7353], ["O", "2i", 0.3312, 0.117, 0.3835], ["O", "2i", 0.35, 0.8447, 0.2644], ["Cl", "2i", 0.1244, 0.2551, 0.1045], ["Cl", "2i", 0.1245, 0.8016, 0.5764]], "relaxed_in": "r²SCAN+rVV10", "before_relaxation": {"source": "a measured one from the Crystallography Open Database", "space_group": "P-1", "cell": {"a": 7.065, "b": 7.372, "c": 10.298, "alpha": 70.63, "beta": 73.65, "gamma": 72.75}, "sites": [["V", "2i", 0.1624, 0.0464, 0.3171], ["H", "2i", 0.0571, 0.6207, 0.22], ["H", "2i", 0.1246, 0.5886, 0.3611], ["H", "2i", 0.2013, 0.9331, 0.0188], ["H", "2i", 0.2573, 0.2331, 0.5905], ["H", "2i", 0.2648, 0.1731, 0.7502], ["H", "2i", 0.2947, 0.7247, 0.9914], ["H", "2i", 0.3112, 0.0097, 0.6725], ["H", "2i", 0.3876, 0.4169, 0.8361], ["H", "2i", 0.4369, 0.8578, 0.9828], ["H", "2i", 0.4699, 0.446, 0.1802], ["H", "2i", 0.4843, 0.499, 0.312], ["C", "2i", 0.1104, 0.6794, 0.2696], ["C", "2i", 0.2308, 0.1377, 0.6793], ["C", "2i", 0.3113, 0.8192, 0.0304], ["C", "2i", 0.3127, 0.7275, 0.1857], ["C", "2i", 0.4858, 0.5472, 0.213], ["O", "2i", 0.0206, 0.1335, 0.7162], ["O", "2i", 0.3072, 0.1488, 0.347], ["O", "2i", 0.3471, 0.8749, 0.2362], ["Cl", "2i", 0.0664, 0.2811, 0.1279], ["Cl", "2i", 0.1514, 0.8028, 0.5463]]}}, "values": {"formation_energy_eV_per_atom": -0.636, "energy_above_hull_meV_per_atom": 144, "cohesive_energy_eV_per_atom": 4.29, "band_gap_eV": 2.31, "gap_is_direct": true, "least_direct_gap_eV": 2.31, "density_g_per_cm3": 1.81, "volume_Å3_per_atom": 10.08, "magnetic_order": "none", "covalent_groups_of_non_metals_per_formula_unit": {"C5H11O2": 1}, "dimensions_of_bonding": 0, "is_polar": false, "nearest_neighbours_Å": {"H–C": 1.09, "C–O": 1.43, "V–O": 1.57, "V–Cl": 2.25}, "neighbours": {"V": "3 O (1 at 1.57, 1 at 1.75 and 1 at 2.32 Å, the nearest two 100° apart) and 3 Cl (1 at 2.25, 1 at 2.44 and 1 at 2.45 Å) [VO₃Cl₃ octahedron, uneven bonds, angles 75 to 101°]", "H1, H2, H3, H4, H5, H6, H7, H8, H9, H10 and H11": "1 C at 1.09 to 1.10 Å", "C1": "2 H at 1.09 and 1.10 Å (109° apart), 1 O at 1.43 Å and 1 C at 1.52 Å (O–C–C 106°)", "C2": "3 H at 1.09 Å and 1 O at 1.43 Å", "C3 and C5": "3 H at 1.09 Å and 1 C at 1.51 to 1.52 Å", "C4": "1 O at 1.44 Å and 3 C (1 at 1.51 and 2 at 1.52 Å)", "O1": "2 C at 1.43 Å (111° apart) and 1 V at 2.32 Å", "O2": "1 V at 1.57 Å", "O3": "1 C at 1.44 Å and 1 V at 1.75 Å (C–O–V 129°)", "Cl1": "1 V at 2.25 Å", "Cl2": "2 V at 2.44 and 2.45 Å (102° apart)"}, "shortest_distances_of_other_pairs_Å": {"V–V": 3.81}, "lowest_mixture_of_other_formulas": [{"formula": "VCl3·6H2O", "space_group": "P2_1/c", "share_of_atoms": 0.403, "formation_energy_eV_per_atom": -1.228, "structure_is_from": "the Materials Project"}, {"formula": "CH4", "space_group": "I-43m", "share_of_atoms": 0.35, "formation_energy_eV_per_atom": -0.258, "structure_is_from": "the Materials Project"}, {"formula": "C", "share_of_atoms": 0.157}, {"formula": "VCl3", "space_group": "C2/m", "share_of_atoms": 0.048, "formation_energy_eV_per_atom": -1.696, "structure_is_by_analogy": true}, {"formula": "V4O7", "space_group": "P-1", "share_of_atoms": 0.042, "formation_energy_eV_per_atom": -2.725, "structure_is_from": "the Materials Project"}], "energy_above_that_mixture_meV_per_atom": 144}, "measured": ["Measured at 173 K: a = 7.065 Å, b = 7.372 Å, c = 10.298 Å, α = 70.63°, β = 73.65° and γ = 72.75° (Rosenthal et al., Dalton transactions, 2005; COD 7008667). The relaxed volume is 6.3% smaller. In the measured cell, the relaxed fractional coordinates put the farthest atom 0.57 Å from its measured place.", "Measured: volume 10.35 Å³/atom (173 K, diffraction).", "Measured: volume 10.75 Å³/atom (173 K, diffraction)."], "notes_on_the_results": {"notes": ["DFT reaches this structure both by itself and after a learned potential has taken the relaxation's first steps. No distortion of lower symmetry was looked for, except any that an order of spins or orbitals brings, so the crystal may be unstable against one.", "The crystal's relaxation moved far from the starting structure.", "Its volume ends 6% smaller and its cell's c ends 9% shorter than in the measured structure from which it began. The calculation leaves out thermal and zero-point expansion.", "Through its 3 O and 3 Cl, V shares an edge with 1 V. That count leaves out C.", "The strongest bonds, judged by their lengths, form separate V₂H₂₂C₁₀O₆Cl₄ groups, and the shortest contact between those is H–H at 2.31 Å. Between atoms other than H it is C–O at 3.07 Å.", "No moments survive from a start with parallel spins.", "The band gap is direct, at a point near k = (0.47, 0.25, 0.15). The conduction bands are as low at a point near k = (0.29, 0.25, −0.01), to within 0.01 eV. Here k is in the reciprocal axes of the conventional cell."]}, "run_times": {"relaxation_and_ground_state": ["The learned potential PET-OMat, first guess at the structure, which DFT may not use (44 atoms): 20 s on 4 vCPUs (Intel Xeon).", "r²SCAN+rVV10 single point, 2 runs (44 atoms, 24 k-points, spin-polarised): 15 s each on 16 vCPUs (Intel Xeon).", "r²SCAN+rVV10 relaxation, 5 runs (44 atoms): from 8 s (18 k-points, 2 steps) to 42 s (24 k-points, 18 steps) on 16 vCPUs (Intel Xeon), summing to 1.8 min.", "r²SCAN+rVV10 single point with band energies, 3 runs (44 atoms, 24 k-points): from 8 s (bands at 15 k-points) to 10 s (bands at 39 k-points) on 16 vCPUs, summing to 27 s.", "Together these used 45 vCPU-minutes."]}}